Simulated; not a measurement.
{"formula": "Tl3CeU2Se6", "space_group": "C2/m", "property": "electric field gradients and quadrupole couplings", "method": {"name": "r²SCAN+rVV10", "program": "dft", "known_error": "In our tests on 74 crystals, none a known magnet or with a U, 83 quadrupole couplings lay typically 10% from the measured ones, but small ones can be far off, and in four salts with nearly degenerate d orbitals Fe's Mössbauer splittings were mostly 1.6 to 3 times too large."}, "notes": ["The gradients are for atoms at rest. Vzz is the tensor's principal value of largest size. A site's number counts its element's sites in the structure's order.", "Spin–orbit coupling is left out, which can move the gradients at and beside Tl, Ce and U. In our tests it moved some heavy elements' by next to nothing, and Bi's in Bi₂Se₃ by over half.", "We haven't compared a gradient at Tl1 and Tl2 with measurement, so the known error doesn't cover it.", "The gradients are those of the magnetic state, whose order, uneven filling of the orbitals or slight distortion can give a site a gradient or an asymmetry that the structure's symmetry forbids. Where it makes a site's atoms differ, the largest is given.", "The remaining notes are on the crystal's structure and ground state.", "r²SCAN leaves the 4f electron of trivalent Ce at the Fermi level, which can make an insulator a metal. A partly filled 4f shell has several states in r²SCAN, and a calculation can end in one that is up to 0.1 eV per atom above the lowest.", "A partly filled 5f shell has several states in r²SCAN, and a calculation can end in one that is up to 0.1 eV per atom above the lowest, with another gap and another ranking of the magnetic orders.", "The ground state's moments on uranium are the spins alone, without the orbital moments that spin–orbit coupling brings. The real moments on uranium, and their order, may be quite different, or they may vanish.", "r²SCAN puts the filled 5f levels of uranium too high and the empty ones too low, so the real gap may be much wider than r²SCAN's.", "With spin–orbit coupling a gap in r²SCAN+rVV10 is usually too narrow, so it needn't be nearer the real one than the gap without.", "r²SCAN+rVV10 can choose the wrong magnetic order, or give one to a crystal that really has none."], "caution": "The crystal's structure or ground state is in some doubt; see the notes after the results.", "values": {"sites": {"Tl1": {"Vzz_1e21_V_per_m2": -4.11, "asymmetry": 0.6}, "Tl2": {"Vzz_1e21_V_per_m2": -3.87, "asymmetry": 0.38}, "Ce": {"Vzz_1e21_V_per_m2": null}, "U": {"Vzz_1e21_V_per_m2": null}, "Se1": {"Vzz_1e21_V_per_m2": 2.82, "asymmetry": 0.05, "Vzz_axis": "at 56° to its shortest bond (to U)"}, "Se2": {"Vzz_1e21_V_per_m2": 2.93, "asymmetry": 0.06, "Vzz_axis": "at 56° to its shortest bond (to U)"}}}, "structure": {"cell": {"a": 7.414, "b": 12.84, "c": 8.063, "beta": 107.85}, "sites": [["Tl", "2a", 0, 0, 0], ["Tl", "4g", 0, 0.3343, 0], ["Ce", "2d", 0, 0.5, 0.5], ["U", "4h", 0, 0.1671, 0.5], ["Se", "4i", 0.2326, 0, 0.7107], ["Se", "8j", 0.2395, 0.3313, 0.7125]], "relaxed_in": "r²SCAN+rVV10", "starting_structure": "a calculated one from the Alexandria database"}, "ground_state": {"method": "r²SCAN+rVV10", "program": "dft", "energy_above_hull_meV_per_atom": 9, "magnetic_order": "antiferromagnetic"}, "notes_on_the_results": {"notes": ["In 10²¹ V/m², Vzz comes out as +2.91 (asymmetry 0.13) at Ce and +6.48 (asymmetry 0.17) at U. That isn't given as a value, since the f shell may be partly filled, and this calculation can't be relied on for which of its orbitals are filled.", "By Löwdin's projections, Se1's p orbital along the axis of Vzz holds 1.50 electrons, and the two across it 1.54 each on average; Se2's p orbital along the axis of Vzz holds 1.50 electrons, and the two across it 1.54 each on average. These counts move charge from anions to cations, so they compare only between sites with like neighbours, and to about 0.03 electron. In our tests an imbalance of under 0.2 electron followed the gradient poorly.", "The remaining notes are on the crystal's structure and ground state.", "The ground state's band edges weren't searched for again with spin–orbit coupling, so its gap with that may be too wide."]}, "run_times": {"this_property": ["r²SCAN+rVV10 single point with electric field gradients, with its SCF unconverged, 2 runs (24 atoms, 72 k-points, spin-polarised): 11 to 36 min each on 16 vCPUs (Intel Xeon).", "r²SCAN+rVV10 single point with electric field gradients (24 atoms, 72 k-points, spin-polarised): 12 min on 32 vCPUs (AMD EPYC).", "r²SCAN+rVV10 single point, with its SCF unconverged (24 atoms, 72 k-points, spin-polarised): 12 min on 16 vCPUs (Intel Xeon).", "r²SCAN+rVV10 single point (24 atoms, 72 k-points, spin-polarised): 13 min on 32 vCPUs (AMD EPYC).", "Together these used 29 vCPU-hours."]}}